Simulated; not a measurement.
{"formula": "Li2CaGeO4", "space_group": "I-42m", "property": "band gap", "method": {"name": "HSE06, without phonons or spin–orbit coupling, but for the values that name the coupling", "program": "dft"}, "notes": ["Coordinates of k are in the reciprocal axes of the conventional cell."], "values": {"band_gap_eV": 6.18, "gap_type": "indirect", "valence_top_at": "zone-boundary point k = (0, 0, 1)", "conduction_bottom_at": "Γ", "least_direct_gap_eV": 6.23, "least_direct_gap_at": "Γ", "band_gap_with_spin_orbit_eV": 6.18}, "structure": {"cell": {"a": 5.124, "c": 6.583}, "sites": [["Li", "4d", 0, 0.5, 0.25], ["Ca", "2a", 0, 0, 0], ["Ge", "2b", 0, 0, 0.5], ["O", "8i", 0.2019, 0.2019, 0.3508]], "relaxed_in": "r²SCAN", "starting_structure": "a measured one from the Crystallography Open Database"}, "ground_state": {"method": "r²SCAN", "program": "dft", "energy_above_hull_meV_per_atom": 0, "band_gap_eV": 5.09, "magnetic_order": "none"}, "notes_on_the_results": {"notes": ["Spin–orbit coupling doesn't change the gap in r²SCAN on this structure, and so is taken not to change HSE06's."], "on_the_method": {"known_error": "In our tests on 19 crystals other than halides to which it gave over 6 eV, HSE06 missed the measured gap, mostly an edge of absorption, by 0.65 eV on average, and was usually too narrow."}}, "run_times": {"this_property": ["HSE06 single point with band energies (8 atoms, 75 k-points, bands at 4 k-points): 9 s on 16 vCPUs (AMD EPYC).", "r²SCAN+SOC single point with band energies (8 atoms, 5×5×5 k-mesh, with a search for the band edges over many further k-points): 10 s on 16 vCPUs (AMD EPYC).", "Together these used 5.1 vCPU-minutes.", "Of these, the runs added for a study of the band edges with spin–orbit coupling (methods run: r²SCAN+SOC) used 2.7 vCPU-minutes.", "A calculation may also rest on runs that weren't added for it."]}}